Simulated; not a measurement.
{"formula": "CuFeO2", "space_group": "P6_3/mmc", "property": "dielectric response", "method": {"name": "r²SCAN+U (U = 2.5 eV on Fe) finite displacements for the vibrations and the Born charges, by forces and Berry phases, and HSE06 perturbation theory for the electronic permittivity, at 0 K, in its magnetic order and averaged over that order's domains", "program": "dft", "known_error": "In our tests of this method on magnetic insulators in which HSE06 gave a value, most of them with a U, the electronic permittivity was typically 5% from the measured one (12 crystals, whose mean errors reached 10%), and the static one typically 7% (15, many measured at room temperature, whose mean errors reached 21%)."}, "notes": ["Perturbation theory here doesn't take r²SCAN with spin, so the electronic permittivity is HSE06's, on the same structure.", "The indices and the reflectance, at normal incidence, hold well below the gap and above the vibrations, and the polarisability is by Clausius and Mossotti's relation. A single permittivity is a mean over directions, and the single index and the reflectance follow from the mean electronic permittivity. The principal indices are listed lowest first, and the birefringence is their spread.", "Tensors have x along a and y in the plane of a and b, and a Born tensor is that of the atom at its site's listed position, with a row for each direction of the field.", "The listed frequencies are harmonic, at Γ and transverse, with each degenerate set given once. Stability away from Γ wasn't calculated.", "The remaining notes are on the crystal's structure and ground state.", "r²SCAN binds monovalent Cu in oxides too weakly against divalent Cu and the metal, by about 0.1 eV for each Cu atom in our test against measurement. So it makes Cu₂O unstable against CuO and Cu, though the real one is stable.", "In our tests on oxides, the gap in r²SCAN with a U missed measured ones by 0.5 eV on average, and was about as often too wide as too narrow.", "r²SCAN+U can choose the wrong magnetic order, or give one to a crystal that really has none."], "caution": "Some of these results are doubtful; see the notes after them.", "structure": {"cell": {"a": 3.04, "c": 11.422}, "sites": [["Cu", "2c", "1/3", "2/3", 0.25], ["Fe", "2a", 0, 0, 0], ["O", "4f", "1/3", "2/3", 0.0901]], "relaxed_in": "r²SCAN+U (U = 2.5 eV on Fe)", "starting_structure": "a measured one from the Crystallography Open Database"}, "values": {"static_permittivity": 13.6, "electronic_permittivity": 6.19, "ionic_permittivity": 7.4, "refractive_index": 2.49, "principal_refractive_indices": [2.351, 2.554, 2.554], "birefringence": 0.203, "reflectance_below_the_gap": 0.182, "electronic_polarisability_Å3_per_formula_unit": 6.91, "static_permittivity_tensor": [[16.5, 0, 0], [0, 16.5, 0], [0, 0, 7.8]], "electronic_permittivity_tensor": [[6.52, 0, 0], [0, 6.52, 0], [0, 0, 5.53]], "born_charges_e": [{"site": "Cu", "mean": 0.72, "tensor": [[0.52, 0, 0], [0, 0.52, 0], [0, 0, 1.11]]}, {"site": "Fe", "mean": 3.76, "tensor": [[4.27, 0, 0], [0, 4.27, 0], [0, 0, 2.74]]}, {"site": "O", "mean": -2.24, "tensor": [[-2.39, 0, 0], [0, -2.39, 0], [0, 0, -1.92]]}], "infrared_active_frequencies_cm-1": [131, 335, 346, 625], "permittivity_that_each_adds": [0.44, 0.27, 6.2, 0.49], "other_optical_frequencies_cm-1": [51, 104, 244, 245, 325, 353, 374, 646, 686, 727], "highest_polar_longitudinal_frequency_cm-1": 706}, "measured": ["Measured on CuFeO2 (delafossite 3R rhombohedral, R-3m): highest zone-centre phonon 692 cm⁻¹ (single crystal, 300 K, polarized micro-Raman).", "Measured on CuFeO2 (rhombohedral delafossite, R-3m): highest zone-centre phonon 692.3 cm⁻¹ (single crystal, Raman spectroscopy)."], "ground_state": {"method": "r²SCAN+U", "program": "dft", "energy_above_hull_meV_per_atom": 12, "magnetic_order": "antiferromagnetic"}, "notes_on_the_results": {"notes": ["Of the 7.40 that the ions add to the mean permittivity, 6.20 comes from the vibration at 346 cm⁻¹ (kinetic energy 73% O and 25% Fe). The lowest vibration that adds 0.1 or more is at 131 cm⁻¹ (56% Cu and 38% Fe), and adds 0.44. The polar vibrations' mean frequency, weighted by what each adds and taken over inverse squares, is 302 cm⁻¹.", "The lowest optical vibration's kinetic energy is 67% Fe and 33% O, and the highest one's 87% O and 13% Cu.", "Where the gap without exact exchange is narrow or closed, as it is here, HSE06's electronic permittivity can be far off.", "The structure's symmetry forbids piezoelectricity.", "For comparison, the crystal was relaxed again and calculated wholly in PBEsol, with a U of 3.5 eV on Fe. Its volume there is 0.7% smaller. That gives a mean electronic permittivity of 10.37 and a static one of 19.0, with the lowest vibration at 49 cm⁻¹. That relaxation, and any run in PBEsol with phonons or Berry phases, count in this record's times, but not in its values.", "The remaining notes are on the crystal's structure and ground state.", "In its magnetic order, a distortion strains the crystal by up to 0.2%, which is averaged out in the structure that is given."]}, "run_times": {"this_property": ["r²SCAN+U finite-difference Γ-point phonons with their ground state (32 atoms, 90 k-points, spin-polarised): 55 min on 16 vCPUs (AMD EPYC).", "r²SCAN+U single point with Berry-phase polarisation, 19 runs (32 atoms, 192 k-points, spin-polarised): 4.5 to 11 min each on 32 vCPUs (AMD EPYC), summing to 2.3 h.", "HSE06 single point (32 atoms, 24 k-points, spin-polarised): 1.9 min on 16 vCPUs (AMD EPYC).", "HSE06 DFPT permittivity and Born charges with their ground state (32 atoms, 24 k-points, spin-polarised): 71 min on 32 vCPUs (AMD EPYC).", "PBEsol+U single point (32 atoms, 28 k-points, spin-polarised): 29 s on 4 vCPUs (AMD EPYC).", "PBEsol+U single point, 2 runs (32 atoms, spin-polarised): 23 s (108 k-points) and 37 s (128 k-points) on 16 vCPUs (AMD EPYC).", "PBEsol+U relaxation (32 atoms, 56 k-points, spin-polarised, 6 steps): 36 s on 16 vCPUs (AMD EPYC).", "PBEsol+U single point with band energies, 3 runs (32 atoms, 108 k-points, spin-polarised): from 25 s (bands at 7 k-points) to 88 s (bands at 99 k-points) on 16 vCPUs (AMD EPYC), summing to 2.3 min.", "PBEsol+U DFPT Γ-point phonons, permittivity and Born charges with their ground state (32 atoms, 90 k-points, 192-point k-mesh for the field's response in a reduced basis, spin-polarised): 82 min on 32 vCPUs (AMD EPYC).", "Together these used 171 vCPU-hours."]}}